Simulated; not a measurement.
{"title": "Diffusion of Pt through ordered Ti₂CN, by Ti vacancies", "series": ["Guests in ordered Ti₂CN, on the Ti site", "Pt in conducting nitrides, on a metal's site"], "method": "Plane-wave PAW DFT in our DFT code, in a neutral periodic cell of the ideal crystal, of fixed size, at 0 K, with no zero-point energy or spin–orbit coupling. The learned potential PET-OMat-S 1.0 proposed starting structures, and gives none of the values. r²SCAN relaxed them with quicker settings: a 2×2×2 k-mesh, a smearing of 0.2 eV, coarser grids, larger cores for a host's late metals, and plane waves that fade out around 390 eV. r²SCAN's energies are single points at those structures, on a 6×6×6 mesh (interpolated from a coarser one) with that cutoff at 570 eV and a search for lower electronic and magnetic states, and are extrapolated from a smearing of 0.1 eV to none. PBEsol, RPBE and optB86b-vdW gave single points on the coarse mesh, with spin only where r²SCAN has moments and with those structures stretched to each one's own lattice, and take r²SCAN's correction for the mesh.", "search": "The potential found 27 forms and tried 122 paths between them. r²SCAN then made 15 relaxations, screened the saddles that could matter by single points, and made 5 climbing-image elastic bands, from bent starts. No saddle's vibrations were calculated. The search allows one vacancy, within 5.4 Å of the guest, and at most one host atom on a wrong site, so it leaves out clusters of vacancies. This is diffusion through the perfect lattice, while in a real film grain boundaries are often much faster.", "definitions": "The migration barrier is the highest saddle of the lowest path found on which the guest can travel without end, over the defect's lowest form. The pair has to travel as a whole, so the vacancy must also get round the guest, or leave it and come back. A binding energy is positive where the two attract. The activation energies are the highest saddle over the lone guest on its site, with and without the cost of making the vacancy, and hold at low temperature while few guests are paired. But where a vacancy costs less than the binding energy, most guests on these sites are paired in equilibrium, so the one with equilibrium vacancies counts from the pair, and equals the migration barrier. Clusters aren't allowed for. A guest that prefers another sort of site has to pay that difference too. A removed host atom joins its own pure element (hexagonal close-packed Ti; diamond; N₂ gas), so energies for different sites aren't for one equilibrium. A relaxation volume is by how much the defect would swell the crystal at a fixed shape (which the bulk modulus also assumes), and directions are on the conventional cell's three axes.", "known_errors": "Against measurements, the main method's activation energies with equilibrium vacancies, taken at a pure element's chemical potential or midway between the two and not at these records' narrower limits, were 51% off on average (2.25 eV, and at worst 101% too high, for Mo in MoSi₂) for 10 cases in TiC, ZrC, NbC, NiAl, MoSi₂, TiSi₂, CoSi₂ and TiN, and 9 were too high. That misses our mark for the values. The other functionals erred alike. The cell's size and the search's limits explain a part. The rest, which wasn't tested, is probably that real samples are off stoichiometry, and diffuse by clusters of defects or along boundaries. So diffusion in a real film may be many decades faster. The barrier wasn't checked apart from the other terms. In tests, a final mesh 1.6 times as dense moved 9 barriers by 0.01 eV on average (0.4% of their size, and 0.03 eV at most), and 21 vacancies' formation energies by 0.03 eV on average (1.4% of their size, and 0.13 eV at most). Cells of twice the size moved 14 barriers by 0.09 eV on average (3.0% of their size, and 0.39 eV at most), and 12 vacancies' formation energies by 0.07 eV on average (2.3% of their size, and 0.29 eV at most). VASP in our DFT code's place moved 7 barriers by 0.01 eV on average (0.3% of their size, and 0.02 eV at most), and 4 vacancies' formation energies by 0.01 eV on average (0.3% of their size, and 0.02 eV at most). The search can miss a lower path or form. Of 53 routes that a test searched again, twice as hard and with other potentials, 4 ended with a saddle or a resting form over 0.1 eV lower, and 2 with one that much higher, by up to 23% of the barrier. Binding energies are less sure in proportion. The denser mesh moved 7 of them by 0.03 eV on average (9% of their size, and 0.06 eV at most), and the larger cells moved 10 by 0.04 eV (10%, and 0.14 eV at most).", "host": {"name": "ordered Ti₂CN", "structure": "rock salt with C and N in the γ-LiFeO₂ order, as a model of the random alloy", "space_group": "I4_1/amd (141)", "r²SCAN lattice constants, Å": [4.272, 4.272, 8.582], "r²SCAN bulk modulus, GPa": 280, "supercell": "128 sites, at least 12.08 Å from their images", "formation energy, eV per atom": {"r²SCAN": -1.54, "PBEsol": -1.47, "RPBE": -1.24, "optB86b-vdW": -1.49}, "r²SCAN mean Bader charges, e": {"Ti": 1.83, "C": -1.9, "N": -1.76}}, "values": {"migration barrier, eV": {"r²SCAN": 3.72, "PBEsol": 3.92, "RPBE": 3.45, "optB86b-vdW": 3.79}, "vacancy's formation energy, eV": {"against pure Ti": {"r²SCAN": 5.65, "PBEsol": 6.03, "RPBE": 5.2, "optB86b-vdW": 5.8}}, "activation energy with equilibrium vacancies, eV": {"against pure Ti": {"r²SCAN": 8.82, "PBEsol": 9.46, "RPBE": 8.14, "optB86b-vdW": 9.1}}, "binding energy of the lowest pair, eV": {"r²SCAN": 0.55, "PBEsol": 0.49, "RPBE": 0.51, "optB86b-vdW": 0.49}, "activation energy at a fixed concentration of vacancies, eV": {"r²SCAN": 3.17, "PBEsol": 3.43, "RPBE": 2.94, "optB86b-vdW": 3.3}, "r²SCAN binding energy of a pair 5.22 Å apart, partly with the quicker settings, eV": 0.09, "the path's highest hop that moves the guest": {"in which": "the guest moves 2.83 Å", "its top over the lowest pair, eV": {"r²SCAN": 1.77, "PBEsol": 1.94, "RPBE": 1.59, "optB86b-vdW": 1.79}}, "directions": "That barrier is for travel in all three dimensions.", "agreement": "r²SCAN, PBEsol, RPBE and optB86b-vdW put the migration barrier from 3.45 to 3.92 eV, a spread of 13% of r²SCAN's value."}, "rates": {"about": "Each is log₁₀ of a rate in s⁻¹, as ν exp(−E/kT) with that functional's energy. ν is 6.3 THz, the frequency in a sine-shaped well of the limiting hop's r²SCAN height, length and mass. That leaves out the entropy and the number of equivalent hops, which can add two or more decades, and an error of 0.1 eV is 0.75 decades at 400 °C.", "one pair's passages over the highest saddle": {"100 °C": {"r²SCAN": -37.5, "PBEsol": -40.1, "RPBE": -33.8, "optB86b-vdW": -38.4}, "400 °C": {"r²SCAN": -15.1, "PBEsol": -16.5, "RPBE": -13.0, "optB86b-vdW": -15.6}, "800 °C": {"r²SCAN": -4.7, "PBEsol": -5.6, "RPBE": -3.4, "optB86b-vdW": -5.0}}}, "the lowest form, in r²SCAN": {"form": "The guest is on a site of Ti, 0.02 Å from its centre. Empty site: Ti (4.2 Å from the guest).", "guest's nearest atoms' distances, Å": {"C": [2.1, 2.15, 2.15], "N": [2.14, 2.14, 2.26]}, "guest's Bader charge, e": 0.66, "guest's Bader volume, Å³": 13.4, "guest's moment, μB": 0.0, "relaxation volume, Å³": 0.6, "atoms around the guest (x y z from it, Å)": "C 0.00 0.00 2.10; N -2.14 0.00 -0.04; N 2.14 0.00 -0.04; C 0.00 2.15 -0.04; C 0.00 -2.15 -0.04; N 0.00 0.00 -2.26; Ti 0.00 -2.11 2.14; Ti 0.00 2.11 2.14; Ti -2.15 2.13 -0.06; Ti -2.15 -2.13 -0.06; Ti 2.15 -2.13 -0.06; Ti 2.15 2.13 -0.06; Ti 0.00 -2.13 -2.18; Ti 0.00 2.13 -2.18; Ti -2.12 0.00 2.20; Ti 2.12 0.00 2.20; Ti -2.13 0.00 -2.23; Ti 2.13 0.00 -2.23"}, "the highest saddle, in r²SCAN": {"on a hop in which": "an atom of Ti moves 2.93 Å", "that atom's nearest atoms' distances, Å": {"N": [1.83, 2.25], "C": [1.95, 2.13]}, "guest's nearest atoms' distances, Å": {"C": [2.04, 2.13, 2.17], "N": [2.15, 2.28], "Ti": [2.49]}, "guest's Bader charge, e": 0.24, "guest's Bader volume, Å³": 14.4, "guest's moment, μB": 0.0, "relaxation volume, Å³": 8.5, "atoms around the guest (x y z from it, Å)": "C 0.28 -0.05 2.02; C 0.28 2.10 -0.19; N -2.14 -0.06 -0.25; C 0.31 -2.12 -0.28; N 0.30 -0.16 -2.25; Ti 1.98 -1.07 -1.07; Ti -1.92 -0.07 1.98; N 2.78 0.19 0.00; Ti -1.91 2.06 -0.24; Ti 0.28 2.09 1.91; Ti 0.35 -2.18 1.88; Ti -1.91 -2.18 -0.25; Ti -1.90 -0.08 -2.36; Ti 0.34 2.00 -2.31; Ti 2.45 -0.07 1.96; Ti 2.45 2.10 -0.24; Ti 0.19 -2.31 -2.47; N -1.88 2.06 1.93; N -1.86 -2.18 1.92"}, "path": {"about": "Energies here are r²SCAN's with the quicker settings, over form A, which is the lowest with the final ones. These hops can be repeated without end, and each round advances the guest by 2.15 Å along [0 0 1] on average.", "forms": {"A": {"energy, eV": 0.0, "form": "The guest is on a site of Ti, 0.02 Å from its centre. Empty site: Ti (4.2 Å from the guest)."}, "B": {"energy, eV": 0.05, "form": "The guest is on a site of Ti, 0.36 Å from its centre. Empty site: Ti (2.7 Å from the guest)."}, "C": {"energy, eV": 0.27, "form": "The guest is on a site of Ti, 0.11 Å from its centre. Empty site: Ti (2.9 Å from the guest)."}, "D": {"energy, eV": 0.37, "form": "The guest is on a site of Ti, 0.07 Å from its centre. Empty site: Ti (3.0 Å from the guest)."}}, "hops": [{"from": "B", "to": "C", "in which": "an atom of Ti moves 2.91 Å", "top, eV": 3.23}, {"from": "C", "to": "D", "in which": "an atom of Ti moves 2.93 Å", "top, eV": 3.69}, {"from": "D", "to": "D", "in which": "the guest moves 2.95 Å", "top, eV": 1.64}, {"from": "D", "to": "C", "in which": "an atom of Ti moves 2.93 Å", "top, eV": 3.69}, {"from": "C", "to": "C", "in which": "the guest moves 2.83 Å", "top, eV": 1.74}, {"from": "C", "to": "B", "in which": "an atom of Ti moves 2.91 Å", "top, eV": 3.23}]}, "run_times": ["r²SCAN relaxation of the perfect supercell, in our DFT code (128 atoms): 63 s on 16 vCPUs (AMD EPYC).", "r²SCAN single points at the full cutoff, on the fine mesh with a search for lower electronic states, and on the coarse mesh, in our DFT code, 9 runs (127 to 128 atoms): 41 to 58 s each on one H100.", "single points in PBEsol, RPBE, optB86b-vdW, in our DFT code, 4 runs (127 to 128 atoms): 10 to 56 s each on one H100.", "relaxations of a reference crystal or molecule in each functional, in our DFT code, 10 runs (1 to 8 atoms): 7 to 167 s each on 8 vCPUs (AMD EPYC).", "a search for forms and paths with the learned potential PET-OMat-S 1.0, which only proposes structures (127 atoms): 911 s on 8 vCPUs (Intel Xeon).", "a stretch of the search for the lowest path, which is many r²SCAN relaxations and elastic bands, in our DFT code (127 atoms): 205 s on one H100.", "a search for single sites' forms with the learned potential PET-OMat-S 1.0, which only proposes structures, 2 runs (127 to 128 atoms): 90 to 212 s each on 4 vCPUs (AMD EPYC, Intel Xeon).", "r²SCAN relaxations of one site, in our DFT code, 2 runs (127 to 128 atoms): 172 to 420 s each on 8 vCPUs (AMD EPYC)."]}